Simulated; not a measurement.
{"formula": "ZrCoAs2", "space_group": "P4/nmm", "property": "magnetic moments under pressure", "method": {"name": "r²SCAN, from cells of slightly less and more volume with the shape and atoms relaxed, at 0 K", "program": "dft", "known_error": "In our tests of r²SCAN on three strongly magnetic metals, the net moment's fall with pressure was within 12% of the measured one in two of them, but three times too small in YFe₂, and in 29 crystals whose d ln m/d ln V was 1 or more, another meta-GGA found no magnetic order in half, and typically differed by a factor of two in the rest."}, "notes": ["The remaining notes are on the crystal's structure and ground state.", "r²SCAN puts the magnetic metals Cr, Fe and Co too low in energy beside many of their compounds, so one that has been made can seem unstable, most of all where that element is among its competing phases.", "r²SCAN can give a metal moments that are too large, or that the real one lacks, and can choose the wrong order."], "caution": "The crystal's structure or ground state is in some doubt; see the notes after the results.", "structure": {"origin_choice": 2, "cell": {"a": 3.837, "c": 8.839}, "sites": [["Zr", "2c", 0.25, 0.25, 0.2572], ["Co", "2a", 0.75, 0.25, 0], ["As", "2b", 0.75, 0.25, 0.5], ["As", "2c", 0.25, 0.25, 0.8493]], "relaxed_in": "r²SCAN", "starting_structure": "a calculated one from the Alexandria database"}, "values": {"log_moment_slope_with_log_volume": 0.84, "hydrostatic_bulk_modulus_GPa": 137}, "ground_state": {"method": "r²SCAN", "program": "dft", "energy_above_hull_meV_per_atom": 53, "magnetic_order": "antiferromagnetic", "kind_of_order_is_decided_in_this_method": false}, "notes_on_the_results": {"notes": ["With 2% less and more volume (steps of 0.02 in ln V), and the shape and atoms relaxed, in the same magnetic order, the pressure changes by +2.87 and −2.63 GPa, which is a bulk modulus of 137 GPa. Each 1% of volume changes a by 0.33% and c by 0.34%.", "The integral of the spin density's size, which is 0.33 μB per atom, changes by −1.69% when squeezed and by +1.66% when stretched, so d ln m/d ln V is 0.84.", "The remaining notes are on the crystal's structure and ground state.", "The magnetic order is undecided, since the lowest states are too close to rank with confidence."]}, "run_times": {"this_property": ["r²SCAN relaxation in a fixed cell, 5 runs (16 atoms, 324 k-points, spin-polarised): from 16 s (2 steps) to 64 s (4 steps) on 16 vCPUs, summing to 2.9 min."]}}